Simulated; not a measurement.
{"formula": "Cs3Y3HfS8", "space_group": "R-3m", "property": "band gap", "method": {"name": "HSE06, without phonons or spin–orbit coupling, but for the values that name the coupling", "program": "dft", "known_error": "In our tests on 150 semiconductors to which it gave 1 to 4 eV, HSE06 missed the measured gap by 0.3 eV on average, and was up to about 1 eV too narrow in ionic ones."}, "notes": ["The change that spin–orbit coupling makes to the gap is from HSE06 made self-consistent with it."], "structure": {"cell": {"a": 7.907, "c": 24.449}, "sites": [["Cs", "9d", 0.5, 0, 0.5], ["Y", "9e", 0.5, 0, 0], ["Hf", "3a", 0, 0, 0], ["S", "6c", 0, 0, 0.2727], ["S", "18h", 0.1571, 0.8429, 0.0586]], "relaxed_in": "r²SCAN+rVV10", "starting_structure": "a calculated one from the Alexandria database"}, "values": {"band_gap_eV": 2.8, "gap_type": "direct", "valence_top_at": "Γ", "conduction_bottom_at": "Γ", "least_direct_gap_eV": 2.8, "band_gap_with_spin_orbit_eV": 2.75, "least_direct_gap_with_spin_orbit_eV": 2.75}, "ground_state": {"method": "r²SCAN+rVV10", "program": "dft", "energy_above_hull_meV_per_atom": 5, "band_gap_eV": 2.21, "band_gap_with_spin_orbit_eV": 2.17, "magnetic_order": "none"}, "run_times": {"this_property": ["HSE06 single point with band energies (15 atoms, 25 k-points, bands at 3 k-points): 39 s on 16 vCPUs (Intel Xeon).", "HSE06 single point (15 atoms, 16 k-points): 13 s on 16 vCPUs (AMD EPYC).", "HSE06+SOC single point (15 atoms, 16 k-points): 2.1 min on 16 vCPUs (Intel Xeon).", "Together these used 47 vCPU-minutes."]}}